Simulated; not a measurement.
{"formula": "C17H18O2", "space_group": "P2_1", "property": "spin–orbit splittings at the band edges", "method": {"name": "r²SCAN with spin–orbit coupling", "program": "dft", "known_error": "In our tests on 11 semiconductors with no atom heavier than tellurium, r²SCAN's split-off energies were typically 5% under the measured ones (in Carrier and Wei, arXiv:cond-mat/0403409), while its gaps are usually too narrow, and its spin splittings have had only one test against measurement (Sakano et al., arXiv:1205.3005)."}, "notes": ["The bands, and so the gap, were made self-consistent with spin–orbit coupling, with no atom moved.", "Coordinates of k are in the reciprocal axes of the conventional cell.", "The remaining notes are on the crystal's structure and ground state.", "In a crystal of molecules, the gap in r²SCAN+rVV10 was typically 35 to 45% narrower than by G₀W₀ in our tests."], "values": {"r²SCAN_gap_without_the_coupling_eV": 3.25, "r²SCAN_gap_with_the_coupling_eV": 3.25, "valence_top_at": "near k = (0.17, 0, −0.5)", "conduction_bottom_at": "zone-boundary point k = (0.5, 0, −0.5)", "valence_spin_splitting_meV": 0, "conduction_spin_splitting_meV": 0, "conduction_spin_splitting_coefficient_α_eV_Å": "under 0.05"}, "structure": {"cell": {"a": 6.34, "b": 10.14, "c": 10.609, "beta": 103.83}, "sites": [["C", "2a", -0.0049, 0, 0.1301], ["C", "2a", 0.0034, 0.0309, 0.2657], ["C", "2a", 0.1656, 0.1018, 0.3392], ["C", "2a", 0.1775, 0.0531, 0.0758], ["C", "2a", 0.2274, 0.671, 0.3012], ["C", "2a", 0.2589, 0.9475, 0.6281], ["C", "2a", 0.2897, 0.6897, 0.4348], ["C", "2a", 0.281, 0.178, 0.1436], ["C", "2a", 0.3544, 0.7205, 0.2219], ["C", "2a", 0.3559, 0.8235, 0.6925], ["C", "2a", 0.3505, 0.1547, 0.2904], ["C", "2a", 0.3946, 0.3085, 0.5893], ["C", "2a", 0.4248, 0.8474, 0.8398], ["C", "2a", 0.4521, 0.2798, 0.3631], ["C", "2a", 0.4552, 0.2886, 0.723], ["C", "2a", 0.4786, 0.7596, 0.4914], ["C", "2a", 0.4711, 0.2238, 0.0905], ["H", "2a", 0.127, 0.4928, 0.6946], ["H", "2a", 0.0797, 0.6167, 0.2603], ["H", "2a", 0.1163, 0.0681, 0.9714], ["H", "2a", 0.1585, 0.2569, 0.1266], ["H", "2a", 0.1639, 0.1209, 0.4396], ["H", "2a", 0.188, 0.6485, 0.4937], ["H", "2a", 0.2293, 0.7478, 0.6744], ["H", "2a", 0.2462, 0.3617, 0.5456], ["H", "2a", 0.2811, 0.8753, 0.8738], ["H", "2a", 0.3057, 0.7051, 0.1177], ["H", "2a", 0.3015, 0.9752, 0.0883], ["H", "2a", 0.3282, 0.3578, 0.3437], ["H", "2a", 0.378, 1.0235, 0.6145], ["H", "2a", 0.3542, 0.3267, 0.7843], ["H", "2a", 0.4088, 0.6441, 0.8983], ["H", "2a", 0.4133, 0.2441, -0.0131], ["H", "2a", 0.4597, 0.4294, 0.1385], ["H", "2a", 0.478, 0.078, 0.3089], ["O", "2a", 0.0654, 0.969, 0.5946], ["O", "2a", 0.152, 0.4334, 0.936]], "relaxed_in": "r²SCAN+rVV10", "starting_structure": "a measured one from the Crystallography Open Database"}, "ground_state": {"method": "r²SCAN+rVV10", "program": "dft", "energy_above_hull_meV_per_atom": 165, "magnetic_order": "none"}, "notes_on_the_results": {"notes": ["Without the coupling, neither edge is a threefold level that lies clear of the other bands, so no split-off energy is given.", "Spins at the valence edge: the band's two branches lie within 1 meV of each other. The edge lies 0.170 Å⁻¹ from the zone-boundary point k = (0, 0, 0.5), where time reversal makes them meet, and 9.4 meV higher than the band there. That is more than the splitting, so the edge has been moved by something else, and no linear coefficient describes it.", "Spins at the conduction edge: the band's two branches lie within 1 meV of each other. Near the zone-boundary point k = (0.5, 0, −0.5) they have no splitting that is linear in k, or one with a coefficient under 0.05 eV Å.", "The remaining notes are on the crystal's structure and ground state.", "Its volume ends 6% smaller and its cell's b ends 8% shorter than in the measured structure from which it began. The calculation leaves out thermal and zero-point expansion."]}, "run_times": {"this_property": ["r²SCAN single point, 2 runs (74 atoms): 9 s (20 k-points) and 51 s (60 k-points) on 16 vCPUs.", "r²SCAN single point with band energies, 3 runs (74 atoms, 20 k-points): from 12 s (bands at 10 k-points) to 1.8 min (bands at 59 k-points) on 16 vCPUs, summing to 2.9 min.", "r²SCAN+SOC single point with band energies (74 atoms, 20 k-points, with a search for the band edges over many further k-points): 1.7 min on 16 vCPUs (AMD EPYC).", "Together these used 89 vCPU-minutes."]}}